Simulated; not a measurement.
{"series": "on hydroxylated monoclinic ZrO₂(001), with 7.5 bridging OH per nm²: first M(NMe₂)₄ binds at O–H and loses NMe₂ as HNMe₂; and in this step H₂O replaces the grafted group's NMe₂ with OH, releasing HNMe₂", "what_changes": "the central atom M", "about": "These values are gathered from the members' own records, and the series may have further members that aren't given here. A pair of members is compared in the methods that have both. The methods disagree on it if two put it in opposite orders, each by more than any stated margin, and it's otherwise too close to tell if one is within that margin. Signs are counted likewise. A percentage is null where the mean size is within the margin. Agreement between methods doesn't show that they're right.", "quantities": [{"quantity": "the adsorption energy, in eV", "methods_and_checks": ["Plane-wave PAW DFT on slabs in VASP 6.6.1, with no zero-point terms. A learned potential proposed the structures, r²SCAN+rVV10 converged them, and any other method is a single point on those. This sort of step missed our check against measurements. Against 4 measured apparent activation energies, of silanes with silica's OH and of water with Al–CH₃, with zero-point terms added, r²SCAN+rVV10 was off by 0.27 eV on average (31% of their mean size), and too low in 2. On the same structures the error was 0.26 eV (30%) in HSE06-D3(BJ), 0.28 eV (33%) in rev-vdW-DF2, 0.48 eV (56%) in RPBE. Of 5 differences over 0.3 eV between those cases, r²SCAN+rVV10 had the right sign in 3, and was off by 0.45 eV (55%) on average. One reference was measured in supercritical CO₂, and one is our slope through two measured rates. No barrier of a metal precursor, or on a nitride, was checked. As a rough test of energies, one molecule's ligand exchanges in r²SCAN+rVV10 released this share of a whole cycle's measured heat, which includes the film's condensation: 72% for Al₂O₃. These checks, and any counts of repeated searches, are from calculations in our DFT code, another code. On our DFT code's structures for 81 cases, VASP's barriers and energies differed from that code's by a mean 0.016 eV in r²SCAN+rVV10 (1.4% of their mean size), by 0.009 eV or less in HSE06-D3(BJ) and RPBE (under 1%), and by 0.031 eV in rev-vdW-DF2 (3%). In the 38 quickest of 64 cases that were repeated whole, r²SCAN+rVV10's values differed by a median 0.013 eV (1%). But three of those searches ended with another path or site, and had values up to fourfold, or 1.5 eV, apart. RPBE has no dispersion term, so can put a state that dispersion binds, as it does a large adsorbed molecule, far too high. The methods' agreement is therefore also counted without it."], "members": [{"member": "Ti", "note": "Its own record lists a doubt.", "r²SCAN+rVV10": -0.91, "HSE06-D3(BJ)": -0.79, "rev-vdW-DF2": -0.79, "RPBE": -0.2}, {"member": "Zr", "note": "Its own record lists a doubt. Its largest rise ends at a product far above its lowest.", "r²SCAN+rVV10": -0.98, "HSE06-D3(BJ)": -0.85, "rev-vdW-DF2": -0.82, "RPBE": -0.12}], "agreement": {"margin": 0.03, "all methods but RPBE": {"on_each_member's_sign": {"agree": 2, "disagree": 0}, "on_each_pair's_order": {"agree": 0, "disagree": 0, "too_close_to_tell": 1}}, "all methods": {"on_each_member's_sign": {"agree": 2, "disagree": 0}, "on_each_pair's_order": {"agree": 0, "disagree": 1}}, "HSE06-D3(BJ) against r²SCAN+rVV10": {"on_each_member's_sign": {"agree": 2, "disagree": 0}, "on_each_pair's_order": {"agree": 1, "disagree": 0}, "mean_difference": 0.125, "mean_absolute_difference_as_percent_of_the_mean_size": 13.2, "mean_absolute_difference_in_changes_between_members_as_percent_of_their_mean_size": 14.3}, "rev-vdW-DF2 against r²SCAN+rVV10": {"on_each_member's_sign": {"agree": 2, "disagree": 0}, "on_each_pair's_order": {"agree": 0, "disagree": 0, "too_close_to_tell": 1}, "mean_difference": 0.14, "mean_absolute_difference_as_percent_of_the_mean_size": 14.8, "mean_absolute_difference_in_changes_between_members_as_percent_of_their_mean_size": 57.1}, "RPBE against r²SCAN+rVV10": {"on_each_member's_sign": {"agree": 2, "disagree": 0}, "on_each_pair's_order": {"agree": 0, "disagree": 1}, "mean_difference": 0.785, "mean_absolute_difference_as_percent_of_the_mean_size": 83.1, "mean_absolute_difference_in_changes_between_members_as_percent_of_their_mean_size": 214.3}}}, {"quantity": "the reaction energy, in eV", "methods_and_checks": ["Plane-wave PAW DFT on slabs in VASP 6.6.1, with no zero-point terms. A learned potential proposed the structures, r²SCAN+rVV10 converged them, and any other method is a single point on those. This sort of step missed our check against measurements. Against 4 measured apparent activation energies, of silanes with silica's OH and of water with Al–CH₃, with zero-point terms added, r²SCAN+rVV10 was off by 0.27 eV on average (31% of their mean size), and too low in 2. On the same structures the error was 0.26 eV (30%) in HSE06-D3(BJ), 0.28 eV (33%) in rev-vdW-DF2, 0.48 eV (56%) in RPBE. Of 5 differences over 0.3 eV between those cases, r²SCAN+rVV10 had the right sign in 3, and was off by 0.45 eV (55%) on average. One reference was measured in supercritical CO₂, and one is our slope through two measured rates. No barrier of a metal precursor, or on a nitride, was checked. As a rough test of energies, one molecule's ligand exchanges in r²SCAN+rVV10 released this share of a whole cycle's measured heat, which includes the film's condensation: 72% for Al₂O₃. These checks, and any counts of repeated searches, are from calculations in our DFT code, another code. On our DFT code's structures for 81 cases, VASP's barriers and energies differed from that code's by a mean 0.016 eV in r²SCAN+rVV10 (1.4% of their mean size), by 0.009 eV or less in HSE06-D3(BJ) and RPBE (under 1%), and by 0.031 eV in rev-vdW-DF2 (3%). In the 38 quickest of 64 cases that were repeated whole, r²SCAN+rVV10's values differed by a median 0.013 eV (1%). But three of those searches ended with another path or site, and had values up to fourfold, or 1.5 eV, apart. RPBE has no dispersion term, so can put a state that dispersion binds, as it does a large adsorbed molecule, far too high. The methods' agreement is therefore also counted without it."], "members": [{"member": "Ti", "note": "Its own record lists a doubt.", "r²SCAN+rVV10": -0.86, "HSE06-D3(BJ)": -0.78, "rev-vdW-DF2": -0.85, "RPBE": -1.76}, {"member": "Zr", "note": "Its own record lists a doubt. Its largest rise ends at a product far above its lowest.", "r²SCAN+rVV10": -0.97, "HSE06-D3(BJ)": -0.89, "rev-vdW-DF2": -0.95, "RPBE": -1.78}], "agreement": {"margin": 0.03, "all methods but RPBE": {"on_each_member's_sign": {"agree": 2, "disagree": 0}, "on_each_pair's_order": {"agree": 1, "disagree": 0}}, "all methods": {"on_each_member's_sign": {"agree": 2, "disagree": 0}, "on_each_pair's_order": {"agree": 0, "disagree": 0, "too_close_to_tell": 1}}, "HSE06-D3(BJ) against r²SCAN+rVV10": {"on_each_member's_sign": {"agree": 2, "disagree": 0}, "on_each_pair's_order": {"agree": 1, "disagree": 0}, "mean_difference": 0.08, "mean_absolute_difference_as_percent_of_the_mean_size": 8.7, "mean_absolute_difference_in_changes_between_members_as_percent_of_their_mean_size": 0.0}, "rev-vdW-DF2 against r²SCAN+rVV10": {"on_each_member's_sign": {"agree": 2, "disagree": 0}, "on_each_pair's_order": {"agree": 1, "disagree": 0}, "mean_difference": 0.015, "mean_absolute_difference_as_percent_of_the_mean_size": 1.6, "mean_absolute_difference_in_changes_between_members_as_percent_of_their_mean_size": 9.1}, "RPBE against r²SCAN+rVV10": {"on_each_member's_sign": {"agree": 2, "disagree": 0}, "on_each_pair's_order": {"agree": 0, "disagree": 0, "too_close_to_tell": 1}, "mean_difference": -0.855, "mean_absolute_difference_as_percent_of_the_mean_size": 93.4, "mean_absolute_difference_in_changes_between_members_as_percent_of_their_mean_size": 81.8}}}]}